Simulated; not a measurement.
{"formula": "NaNdTiO4", "space_group": "P4/nmm", "property": "point defect", "of": {"defect": "F on O's site", "site": ["O", "2c", 0.25, 0.25, 0.5704]}, "method": {"name": "r²SCAN supercell at one k-point, searched from several starting structures in PBEsol, corrected for its size, and set against HSE06's band edges", "program": "VASP 6.6.1, with our DFT code for the band edges and the permittivity, and pydefect 0.10.1 for the correction"}, "notes": ["Only the nearest neighbours are listed, so longer bonds may be left out.", "The remaining notes are on the crystal's structure and ground state.", "Nd is calculated as trivalent, with its 4f electrons held in the core, so their moment and levels are left out. Its PAW file is pslibrary's, regenerated with an added f projector that was set by agreement with VASP.", "The gap in r²SCAN is usually too narrow, but the 4f levels that are left out, above all Pr's and Tb's, can really lie inside a wide gap, and make the real one narrower still."], "caution": "Some of these results are doubtful; see the notes after them.", "structure": {"origin_choice": 2, "cell": {"a": 3.722, "c": 13.024}, "sites": [["Na", "2c", 0.25, 0.25, 0.0825], ["Nd", "2c", 0.25, 0.25, 0.3912], ["Ti", "2c", 0.25, 0.25, 0.773], ["O", "2c", 0.25, 0.25, 0.5704], ["O", "2c", 0.25, 0.25, 0.9071], ["O", "4f", 0.75, 0.25, 0.2645]], "relaxed_in": "r²SCAN", "starting_structure": "a calculated one from the Materials Project"}, "values": {"stable_charges": null, "transition_levels": null, "formation_energy_with_fermi_level_at_valence_band_top_eV": null, "formation_energy_with_fermi_level_in_mid_gap_eV": null}, "ground_state": {"method": "r²SCAN", "program": "our DFT code", "energy_above_hull_meV_per_atom": 0, "magnetic_order_without_4f_moments": "none"}, "notes_on_the_results": {"notes": ["Charges from +1 to −1 were calculated, in a supercell of 112 atoms whose images lie 10.5 Å apart. There, at one mean-value k-point, away from Γ, VASP relaxed 13 defect structures with PBEsol, and then, with r²SCAN, the best at each charge that the defect held. A relaxation stops, often at its first step in the second functional, once it is predicted to gain under 4 meV more in the first or 8 meV in the second, and that gain is counted. One that runs out of steps may have up to 50 meV left. The size correction (after Kumagai and Oba) uses a static permittivity of 11 to 29 by axis. Of three sites it is on the one that is lowest at a charge of +1, by 0.36 and 0.75 eV in PBEsol. Its other charges were started only there, and on another site its levels may differ.", "The band edges are HSE06's, by our DFT code, 4.3 eV apart. Aligned by the mean electrostatic potential, HSE06's valence-band top lies 0.73 eV below r²SCAN's, and its conduction-band bottom 0.53 eV above r²SCAN's, whose gap is 3.03 eV with the supercell's settings. The 4f electrons of Nd are held in the core, so any band edge, level or trapping that they would bring is left out. Unless it is said below, a deep level stays put while those edges move, so its depth changes by that edge's shift.", "The defect's levels aren't settled, since the perfect crystal itself gains by the distortion that the defect sets off.", "What follows is what came out all the same, and none of it is settled. Started from the distortion around one of the defect's states, the perfect supercell falls by 0.11 eV in PBEsol, and each state's energy may hold a gain of that kind. As the Fermi level rises through the gap, the defect's charge goes from +1 to 0. (+1/0) lies 4.02 eV above the valence-band top and 0.26 eV below the conduction-band bottom: its electron traps itself on a single Ti (one with 1 F and 5 O neighbours), though it is at the point of spreading. That comes from the closed shell's own orbital, counted from the band edge, which avoids the self-interaction that spreads such a carrier. This level moves with that edge, so HSE06's shift is no part of its depth. In our tests an electron that spreads this far over its neighbours came out up to 1 eV deeper than in HSE06, where that charge often wasn't stable.", "At a charge of +1, it has 3 Nd at 2.39 to 2.62 Å, 1 Ti at 2.70 Å and 4 O at 2.77 to 2.87 Å, where O had 5 Nd at 2.33 to 2.68 Å, 1 Ti at 2.64 Å and 4 O at 2.84 Å (of which 2 Nd are now 2.97 Å away). At a charge of 0 the defect has the trapped electron. 33% of its orbital is on one Ti, with 56% in all on six more Ti, up to 5.3 Å away. The first Ti's 5 bonds to O, of 1.74 to 1.94 Å, lengthen by 0.03 Å, and its bond to F, of 2.70 Å, hardly changes.", "Formation energy, not settled: −1.28 eV with the Fermi level in mid-gap (−3.42 eV at the valence-band top and 0.60 eV at the conduction-band bottom), under the conditions of growth that favour the defect most, with chemical potentials, counted from the elements at 0 K, of −5.68 eV for F and −4.96 eV for O, in equilibrium with solid NaF from the Materials Project and solid NdTiO₃ from the Materials Project. Where the energy is below zero, the defect would form until it had moved the Fermi level.", "At a charge of 0 the defect can capture a hole from the valence-band top, which frees 4.02 eV. Its luminescence isn't settled, since its levels aren't, so these numbers are only for information. The atoms then move, by 5.1 amu^½ Å in mass-weighted distance, and give 0.50 eV to phonons, so the emission peaks at 3.52 eV. Of that relaxation, 0.29 eV is the correction for the cell's size, mostly for the ions' polarisation beyond it. The motion and its forces are only those within the cell. By the forces that set off that motion, the phonons' mean energy is 80 meV, and so the Huang–Rhys factor is 6.2. That makes the band 0.47 eV wide at half its height in the cold, and 0.49 eV at 300 K. The two states' parabolas cross 6.2 eV up, which is the classical barrier to capture without light. Any error in HSE06's gap passes into these energies.", "At a charge of −1 the extra electrons spread widely from each of the search's usual starting structures that settled in PBEsol, whose conduction band lies too low. So four distorted starting structures were relaxed again at a k-point where that band lies 0.56 eV higher. None gave a settled structure with those electrons localised in the gap. A DX centre isn't ruled out."], "on_the_method": {"known_error": "Twenty donors' levels were 0.15 eV from measured ones on average, but the seven deeper than 0.1 eV were 0.4 off and the worst 1.4; formation energies were 0.5 eV off for Schottky and Frenkel pairs, nearly all in halides, and a like calculation of neutral oxygen vacancies was 0.8 eV off."}}, "run_times": {"this_property": ["Our DFT code, r²SCAN single point (14 atoms, 50 k-points): 7 s on 4 vCPUs (AMD EPYC).", "Our DFT code, HSE06 single point with band energies (14 atoms, 36 k-points, bands at 1 k-point): 48 s on 16 vCPUs (AMD EPYC).", "Our DFT code, r²SCAN single point with band energies (14 atoms, 128 k-points, bands at 4 k-points): 8 s on 4 vCPUs (AMD EPYC).", "Our DFT code, r²SCAN DFPT Γ-point phonons, permittivity and Born charges with their ground state (14 atoms, 50 k-points, 144-point k-mesh for the field's response in a reduced basis, 288-point k-mesh for the sum of the electric susceptibility): 3.0 min on 16 vCPUs (AMD EPYC).", "pydefect, finite-size charge corrections, 17 runs: 2 to 6 s each on 4 vCPUs (AMD EPYC), summing to 62 s.", "Its runs, timed or not, include those on the perfect crystal, and any on an element, but not those behind its hull of competing phases."]}}